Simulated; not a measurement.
{"formula": "BaNiO3", "space_group": "P6_3/mmc", "property": "phonon spectrum", "method": {"name": "harmonic phonons by finite displacements in r²SCAN+U", "program": "Our DFT code for the forces and phonopy 4.13 for the interpolation, with our own scripts for the force constants and sums", "known_error": "In our tests of r²SCAN, 11 of 136 crystals with a measured structure had an imaginary mode, and in 7 crystals whose lowest mode was at 20i to 73i cm⁻¹, VASP's lay within 9 cm⁻¹ of it."}, "notes": ["The force constants are from frozen waves at 6 distinct wavevectors, on a superlattice that is at least 11 Å across.", "The LO–TO splitting is from Born charges and ε∞ found by perturbation theory in our DFT code with r²SCAN+U.", "The optical frequencies at Γ are without the shift of the longitudinal modes.", "The zone's boundary is listed only where a wave doubles the cell.", "The dispersion's lines are in the reciprocal axes of the conventional cell, and run from Γ up to the wave that doubles the primitive cell. A point with * is interpolated, which is least sure for the lowest branches, and can make a real mode imaginary. At ζ = 0 the longitudinal modes have their shift for that direction. A mode with * that lies below the lowest calculated one may be the interpolation's own error.", "A negative frequency is an imaginary one.", "The remaining notes are on the crystal's structure and ground state.", "In a compound of low-spin Fe, Co or Ni without moments, the gap in r²SCAN+U can be too wide as well as too narrow."], "caution": "Some of these results are doubtful; see the notes after them.", "values": {"has_imaginary_modes": true, "most_imaginary_frequency_cm-1": -18, "most_imaginary_at": "M", "highest_frequency_cm-1": 668, "optical_frequencies_at_gamma_cm-1": [33, 73, 118, 118, 140, 140, 181, 307, 307, 339, 353, 353, 430, 430, 442, 442, 461, 461, 488, 493, 530, 536, 536, 617, 617, 642, 647], "highest_longitudinal_frequency_at_gamma_cm-1": 668, "frequencies_at_zone_boundary_cm-1": {"M": [-18, 46, 58, 84, 87, 100, 144, 155, 167, 210, 309, 311, 353, 357, 388, 430, 440, 442, 447, 462, 465, 480, 486, 529, 535, 558, 615, 622, 637, 667], "L": [55, 55, 93, 93, 117, 117, 166, 166, 181, 181, 293, 293, 314, 314, 423, 423, 451, 451, 472, 472, 481, 481, 564, 564, 580, 580, 592, 592, 600, 600], "A": [70, 70, 80, 80, 80, 80, 165, 165, 165, 165, 274, 274, 323, 323, 423, 423, 423, 423, 473, 473, 473, 473, 566, 566, 566, 566, 596, 596, 638, 638]}, "dispersion_cm-1": {"(ζ, 0, 0)": {"ζ = 0": [0, 0, 0, 33, 73, 118, 118, 140, 181, 214, 307, 307, 339, 353, 353, 430, 432, 442, 442, 461, 461, 488, 493, 530, 536, 536, 617, 642, 647, 668], "ζ = 1/4*": [1, 35, 51, 67, 89, 105, 113, 143, 196, 200, 308, 309, 345, 356, 370, 430, 440, 441, 442, 462, 463, 486, 487, 530, 536, 546, 616, 636, 639, 668], "ζ = 1/2": [-18, 46, 58, 84, 87, 100, 144, 155, 167, 210, 309, 311, 353, 357, 388, 430, 440, 442, 447, 462, 465, 480, 486, 529, 535, 558, 615, 622, 637, 667]}, "(ζ, ζ, 0)": {"ζ = 0": [0, 0, 0, 33, 73, 118, 118, 140, 181, 214, 307, 307, 339, 353, 353, 430, 432, 442, 442, 461, 461, 488, 493, 530, 536, 536, 617, 642, 647, 668], "ζ = 1/3*": [-21, 52, 52, 74, 112, 112, 150, 150, 152, 212, 311, 311, 356, 374, 374, 441, 441, 441, 441, 464, 464, 478, 486, 529, 544, 544, 621, 636, 644, 644], "ζ = 1/2": [-18, 46, 58, 84, 87, 100, 144, 155, 167, 210, 309, 311, 353, 357, 388, 430, 440, 442, 447, 462, 465, 480, 486, 529, 535, 558, 615, 622, 637, 667]}, "(0, 0, ζ)": {"ζ = 0": [0, 0, 0, 73, 91, 118, 118, 140, 140, 181, 307, 307, 339, 353, 353, 430, 430, 442, 442, 461, 461, 493, 530, 536, 536, 617, 617, 626, 642, 647], "ζ = 1/4": [28, 28, 61, 72, 111, 111, 141, 141, 183, 213, 240, 240, 321, 395, 395, 429, 429, 431, 454, 454, 470, 470, 540, 540, 565, 602, 602, 619, 640, 642], "ζ = 1/2": [70, 70, 80, 80, 80, 80, 165, 165, 165, 165, 274, 274, 323, 323, 423, 423, 423, 423, 473, 473, 473, 473, 566, 566, 566, 566, 596, 596, 638, 638]}}, "density_of_states": {"bin_width_cm-1": 40, "percent_of_modes": [1, 9, 10, 6, 4, 4, 3, 4, 3, 3, 8, 16, 2, 8, 6, 9, 2], "percent_imaginary": 0.1}, "mean_frequency_cm-1": null, "zero_point_energy_meV_per_atom": null, "vibrational_entropy_J_per_K_mol_atoms": null, "isochoric_heat_capacity_J_per_K_mol_atoms": null}, "structure": {"cell": {"a": 5.65, "c": 4.779}, "sites": [["Ba", "2c", "1/3", "2/3", 0.25], ["Ni", "2a", 0, 0, 0], ["O", "6h", 0.8532, 0.7064, 0.25]], "relaxed_in": "r²SCAN+U (U = 2.4 eV on Ni)", "starting_structure": "a measured one from the Crystallography Open Database"}, "ground_state": {"method": "r²SCAN+U", "program": "our DFT code", "energy_above_hull_meV_per_atom": 0, "magnetic_order": "none"}, "notes_on_the_results": {"notes": ["There are imaginary modes at 1 of the 6 wavevectors that were calculated. The lowest calculated mode is 18i cm⁻¹ at M. It has 54% of its kinetic energy on Ni and 46% on O, and moves the atoms mostly along c. So the crystal would probably distort at 0 K, unless zero-point motion prevents it. Heat can make such a structure stable, which harmonic phonons can't show.", "The sums over the modes don't count as values, since they need every mode to be real. With every imaginary mode, which is 0.1% of all, taken as a real one of the same size, the sums over the zone give a mean frequency of 356 cm⁻¹, a zero-point energy of 66.2 meV per atom, and at 298 K an entropy of 20.9 and a heat capacity of 18.9 J/(K·mol of atoms)."]}, "run_times": {"this_property": ["Our DFT code, r²SCAN+U single point (10 atoms, 288 k-points): 15 s on 4 vCPUs (AMD EPYC).", "Our DFT code, r²SCAN+U single point, 26 runs: from 10 s (10 atoms, 288 k-points) to 49 s (40 atoms, 72 k-points) on 16 vCPUs, summing to 11 min.", "Our DFT code, r²SCAN+U DFPT permittivity and Born charges with their ground state (10 atoms, 150 k-points, 6×6×6 k-mesh for the field's response in a reduced basis, 10×10×10 k-mesh for the sum of the electric susceptibility): 2.0 min on 16 vCPUs (Intel Xeon).", "phonopy, phonon spectrum and thermal properties from given force constants (10 atoms): 3 s on 4 vCPUs (AMD EPYC).", "phonopy, phonon density of states from given force constants (10 atoms): 2 s on 4 vCPUs (AMD EPYC).", "phonopy, phonon dispersion from given force constants (10 atoms): 2 s on 4 vCPUs (AMD EPYC).", "Together these used 3.6 vCPU-hours."]}}